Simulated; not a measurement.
{"formula": "Nb2BS", "space_group": "P6_3/mmc", "property": "plasma frequency and Fermi velocity", "method": {"name": "r²SCAN", "program": "The DFT code and BoltzTraP2 26.3.1", "known_error": "In our tests on 28 metals, its plasma frequencies missed the measured ones by 13% in the median and were mostly too high, most of all in the magnets Fe and FeSn, at 1.7 and 2.6 times the measured."}, "notes": ["BoltzTraP2 interpolated the bands from 168 irreducible k-points. The sums over the Fermi surface are at 300 K, without spin–orbit coupling. The plasma frequency is Drude's, unscreened. All electrons are taken to have one mean free path λ, which isn't calculated. Correlations that make electrons heavier are left out."], "values": {"plasma_frequency_eV": 5.01, "rms_fermi_velocity_1e5_m_per_s": 6.56, "resistivity_times_mean_free_path_1e-16_ohm_m2": 13.2, "lowest_plasma_frequency_eV": 4.43, "highest_plasma_frequency_eV": 5.27, "resistivity_times_mean_free_path_along_best_axis_1e-16_ohm_m2": 11.6, "resistivity_times_mean_free_path_along_worst_axis_1e-16_ohm_m2": 17.9}, "structure": {"cell": {"a": 3.365, "c": 11.594}, "sites": [["Nb", "4f", "1/3", "2/3", 0.6002], ["B", "2a", 0, 0, 0], ["S", "2c", "1/3", "2/3", 0.25]], "relaxed_in": "r²SCAN", "starting_structure": "a calculated one from the Materials Project"}, "ground_state": {"method": "r²SCAN", "program": "dft", "energy_above_hull_meV_per_atom": 0, "magnetic_order": "none"}, "notes_on_the_results": {"notes": ["The plasma frequency is 5.27 eV in the ab plane and 4.43 along c, with a root mean square of 5.01. On their own k-mesh, these sums have 0.32 states per eV and atom at the Fermi level.", "The resistivity times λ is 11.6 × 10⁻¹⁶ Ω m² in the ab plane and 17.9 along c, with a harmonic mean of 13.2."]}, "run_times": {"this_property": ["r²SCAN single point with band energies, 2 runs (8 atoms, 576 k-points): 12 s (bands at 72 k-points) and 17 s (bands at 168 k-points) on 4 vCPUs (AMD EPYC).", "r²SCAN single point with band energies (8 atoms, 576 k-points, bands at 320 k-points): 5 s on 16 vCPUs (AMD EPYC).", "BoltzTraP2, band interpolation and Boltzmann transport, 2 runs (8 atoms, 7 bands): 9 s (72 irreducible k-points) and 10 s (168 irreducible k-points) on 4 vCPUs (AMD EPYC).", "Together these used 4.5 vCPU-minutes."]}}